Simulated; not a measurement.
{"formula": "ScCr(BO3)2", "space_group": "R-3", "property": "band gap", "method": {"name": "HSE06, without phonons or spin–orbit coupling", "program": "dft", "known_error": "In our tests on 44 magnetic insulators of 3d metals, HSE06 missed the measured gap, mostly an edge of absorption, by 0.7 eV on average, and was usually too wide."}, "notes": ["The least direct gap is taken within one spin.", "Excitations within a partly filled d shell can absorb light far below this gap.", "Coordinates of k are in the reciprocal axes of the conventional cell.", "The remaining notes are on the crystal's structure and ground state.", "r²SCAN+U can choose the wrong magnetic order, or give one to a crystal that really has none."], "caution": "The crystal's structure or ground state is in some doubt; see the notes after the results.", "values": {"band_gap_eV": 4.59, "gap_type": "indirect", "valence_top_at": "zone-boundary point k = (0.5, 0, 0.5)", "conduction_bottom_at": "zone-boundary point k = (0, 0.5, 1)", "least_direct_gap_eV": 4.79, "least_direct_gap_at": "zone-boundary point k = (0, 0.5, 1)", "sizes_of_the_largest_moments_within_atomic_spheres_μB": {"Cr": 2.5}}, "structure": {"cell": {"a": 4.669, "c": 14.843}, "sites": [["Sc", "3a", 0, 0, 0], ["Cr", "3b", 0, 0, 0.5], ["B", "6c", 0, 0, 0.2447], ["O", "18f", 0.0118, 0.3005, 0.2465]], "relaxed_in": "r²SCAN+U (U = 1 eV on Cr)", "starting_structure": "a calculated one, made by putting other elements into a structure from the Materials Project or the Crystallography Open Database and relaxing it with the learned potential PET-OMat"}, "ground_state": {"method": "r²SCAN+U", "program": "dft", "energy_above_hull_meV_per_atom": 2, "band_gap_eV": 3.08, "magnetic_order": "ferromagnetic", "kind_of_order_is_decided_in_this_method": false}, "notes_on_the_results": {"notes": ["Both edges belong to the majority spin.", "The remaining notes are on the crystal's structure and ground state.", "The magnetic order is undecided, since the lowest states are too close to rank with confidence.", "The gap depends on the order: in r²SCAN+U and on the same k-points, another state, with opposed spins and no net moment, has a gap that is 0.33 eV wider."]}, "run_times": {"this_property": ["HSE06 single point (10 atoms, 4×4×4 k-mesh, spin-polarised): 10 s on 16 vCPUs (AMD EPYC)."]}}